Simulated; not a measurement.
{"formula": "K2B2Se7", "space_group": "C2/c", "property": "effective masses", "method": {"name": "r²SCAN+rVV10 without spin–orbit coupling or phonons, as the bare bands' conductivity masses, averaged over each edge's carriers at 300 K", "program": "The DFT code and BoltzTraP2 26.3.1", "known_error": "In our tests against HSE06 with spin–orbit coupling, r²SCAN's mean masses were 8% off for the electrons of 12 semiconductors and 13% off for the holes of nine, which were mostly too light."}, "notes": ["A carrier's mass is the harmonic mean over directions.", "The distance to the next band is the least at one k-point, among the states within 0.1 eV of the edge.", "Coordinates of k are in the reciprocal axes of the conventional cell.", "The remaining notes are on the crystal's structure and ground state.", "The gap in r²SCAN+rVV10 is typically 20 to 30% too narrow, by our tests."], "structure": {"cell": {"a": 15.481, "b": 7.004, "c": 12.122, "beta": 120.4}, "sites": [["K", "8f", 0.1026, 0.2237, 0.0215], ["B", "8f", 0.1167, 0.2743, 0.348], ["Se", "4e", 0, 0.4643, 0.25], ["Se", "8f", 0.0828, 0.0069, 0.2677], ["Se", "8f", 0.1288, 0.3, 0.5231], ["Se", "8f", 0.2303, 0.3874, 0.3302]], "relaxed_in": "r²SCAN+rVV10", "starting_structure": "a measured one from the Crystallography Open Database"}, "values": {"electron_mass_mₑ": 0.71, "electron_masses_by_direction_mₑ": {"at 14° from the normal to the bc plane": 0.28, "at 14° from c": 1.9, "along b": 6.3}, "electron_density_of_states_mass_mₑ": 2.1, "effective_density_of_conduction_states_at_300_K_per_cm3": 7.4e+19, "conduction_bottom_at": "near k = (0, 0.6, 0)", "distance_to_the_next_conduction_band_eV": 0.12, "hole_mass_mₑ": 1.7, "hole_masses_by_direction_mₑ": {"at 9° from c": 1.0, "along b": 1.6, "at 9° from the normal to the bc plane": 6.4}, "hole_density_of_states_mass_mₑ": 2.0, "effective_density_of_valence_states_at_300_K_per_cm3": 7.2e+19, "valence_top_at": "Γ", "distance_to_the_next_valence_band_eV": 0.12}, "ground_state": {"method": "r²SCAN+rVV10", "program": "dft", "energy_above_hull_meV_per_atom": 0, "magnetic_order": "none"}, "run_times": {"this_property": ["r²SCAN+rVV10 single point with band energies, 6 runs (22 atoms, 24 k-points): from 14 s (bands at 31 k-points) to 70 s (bands at 320 k-points) on 16 vCPUs (AMD EPYC), summing to 4.2 min.", "r²SCAN+rVV10 single point with band energies (22 atoms, 24 k-points, bands at 1 k-point): 20 s on 4 vCPUs (AMD EPYC).", "BoltzTraP2, band interpolation and Boltzmann transport (22 atoms, 9 bands, 740 irreducible k-points): 29 s on 4 vCPUs (AMD EPYC).", "Together these used 71 vCPU-minutes."]}}